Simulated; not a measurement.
{"material": "amorphous SiO₂/largely crystalline HfO₂ with an oxide layer of 75% Mg and 25% B", "family": "dipole layers between amorphous silica and largely crystalline hafnia", "design": {"dopant": "Mg", "codopant": "B", "share": 25}, "added_cations_1e14_per_cm2": {"B": 1.81, "Mg": 5.44}, "method": "Learned potentials made this structure. NEP89 quenched the two films, and PET-MAD relaxed them, and then, with every mass set to 25 u, melted the middle of the stack at 5000 K, held it at 3200 K for 4.5 ps, cooled it to 1400 K in 9 ps and then to 100 K, and relaxed it. r²SCAN at 500 eV (PAW, Γ point, dipole correction) then relaxed it for up to 12 steps, towards 0.12 eV/Å. Atoms tagged 0 stayed where the potentials put them, and those tagged 2 moved as one body. The undoped stacks' and crystalline oxides' values were calculated beforehand in the DFT code, with the same PAW files. A threshold shift is the vacuum step of a blank, which is the same stack with a layer of HfO₂, less this stack's.", "check_against_measurements": "This method missed its check: for six elements, differences between mean shifts were 0.32 V off, where 0.25 was allowed and predicting no change gives 0.44. That supports a large change's direction, and not its size. The other quantities are unchecked.", "limits": "There is no silicon channel, gate metal or fixed charge, and the layer was put at the interface by hand. The potentials have no explicit long-range electrostatics. PET-MAD's energies favour large dipoles more than r²SCAN's do, so it probably exaggerates differences between layers. The slab's free faces can set its gap. The melt's height is fixed by an assumed volume for each oxide, which the added thickness mostly repeats.", "note": "This is one small glass. Its step scatters from glass to glass by 0.6 to 1.2 V, depending on the layer, so only the mean of many is a prediction. A state's shares are as the DFT code divides it among the atoms, and another division would give other shares.", "zero_of_the_shifts": "The blank only adds HfO₂ to HfO₂, which should shift nothing, yet its vacuum step lies 0.26 ± 0.05 V from that of the stack with no layer, for an unknown cause. So the zero of these shifts is unsure by about that much, and those from the blank were mostly more negative than the measured ones. This layer's mean shift is negative from the blank and positive from the stack with no layer, so the calculation doesn't show which way it moves a threshold.", "threshold_shift_of_all_cells_V": {"mean": -0.248, "standard_error": 0.075, "cells": 127, "mean_from_the_stack_with_no_layer": 0.017}, "r2SCAN": {"vacuum_step_hafnia_less_silica_eV": -1.757, "slab_gap_eV": 4.148, "highest_filled_state_shares": {"O": 0.95, "Si": 0.03, "Hf": 0.0, "B": 0.0, "Mg": 0.01}, "lowest_empty_state_shares": {"O": 0.39, "Si": 0.0, "Hf": 0.6, "B": 0.0, "Mg": 0.0}, "threshold_shift_V": 0.99, "largest_force_left_eV_per_angstrom": 0.104, "dopants": {"B": {"effective_coordination_number": 2.98, "oxygen_bond_angstrom": 1.373, "share_of_its_oxygens_on_Si": 0.17, "share_of_its_oxygens_on_Hf": 0.83}, "Mg": {"effective_coordination_number": 4.2, "oxygen_bond_angstrom": 2.035, "share_of_its_oxygens_on_Si": 0.59, "share_of_its_oxygens_on_Hf": 0.59}}, "Si_O_Si_bridges": 40, "oxygens_on_one_Si": 16, "O_O_bonds": 0}, "structure_from_the_learned_potentials": {"cell_angstrom": [10.5, 10.5, 28.0], "elements": "O Si Si O O Si Si O O Si O O O O O O Si Si O O O O O Si O O O O O Si O O Si Si Si O O O O O Si O Si O O Si O Si O O O O O O Si Si Si O Si O Si O O O O O Si Si Si O O O O O Hf O O O O O Hf O Hf O Hf O O O O Hf O O O O O Hf O Hf Hf O Hf O O Hf Hf O O O O Hf O O Hf O O Hf Hf O Hf Hf O Hf Hf O O O Hf O O O O Hf O Hf O O Hf Hf O O O O O O O B Mg Mg O O O O O O Mg Mg Mg Mg O B O", "tags": "10001001011011011111001100001111101001110010110010011001110010110010011122221221212122121122222112222121121211221221121211111121211221122211111111111111111111111", "positions_angstrom": [[1.899, 1.885, 10.703], [0.858, 0.258, 6.543], [0.683, 7.931, 6.195], [0.767, 7.976, 7.825], [7.614, 1.331, 13.221], [5.648, 7.048, 6.449], [1.409, 3.101, 6.608], [5.602, 5.344, 13.425], [6.904, 7.275, 5.397], [4.372, 9.21, 13.052], [0.128, 8.907, 12.473], [8.52, 2.298, 8.07], [7.767, 1.875, 10.603], [5.737, 8.954, 13.839], [2.857, 6.079, 7.914], [0.947, 6.09, 12.692], [4.487, 4.326, 14.0], [2.803, 0.827, 14.333], [9.108, 7.362, 11.223], [1.674, 6.292, 10.284], [10.346, 3.455, 6.35], [1.143, 9.414, 5.661], [4.549, 9.181, 11.371], [9.492, 8.939, 11.246], [4.306, 6.373, 5.793], [8.108, 4.556, 6.849], [7.948, 8.412, 7.482], [8.141, 2.042, 5.597], [3.138, 8.202, 13.349], [8.191, 3.022, 9.523], [9.175, 9.027, 14.507], [3.078, 4.368, 13.161], [7.242, 5.34, 13.538], [8.178, 8.204, 5.861], [5.295, 8.082, 10.387], [1.36, 10.481, 8.065], [1.685, 6.778, 5.667], [3.838, 1.622, 9.206], [2.033, 9.081, 10.097], [0.757, 3.672, 12.151], [8.206, 0.493, 6.151], [6.148, 6.028, 7.597], [8.389, 1.054, 11.849], [6.993, 0.261, 7.245], [7.848, 5.29, 12.004], [1.475, 4.71, 13.224], [1.627, 2.932, 8.195], [8.802, 3.104, 6.674], [10.027, 9.345, 9.78], [5.395, 8.51, 7.179], [6.852, 3.969, 9.1], [9.427, 3.915, 9.999], [4.218, 6.946, 9.93], [9.749, 0.4, 6.665], [2.838, 5.842, 6.32], [2.729, 2.726, 9.407], [7.807, 6.46, 10.86], [6.106, 9.155, 9.432], [6.639, 9.308, 7.914], [1.596, 1.596, 5.975], [0.943, 2.055, 12.017], [2.412, 4.269, 6.035], [7.545, 6.714, 14.306], [1.656, 1.528, 13.384], [9.667, 7.594, 5.671], [8.064, 9.692, 5.156], [3.005, 5.87, 9.5], [0.899, 9.18, 8.916], [7.376, 5.182, 8.166], [8.075, 6.167, 9.288], [10.002, 1.364, 11.918], [3.226, 4.252, 9.803], [4.538, 6.653, 21.033], [4.208, 8.403, 22.844], [3.06, 10.153, 22.418], [7.017, 4.903, 22.797], [8.167, 1.338, 18.485], [9.461, 8.406, 22.841], [7.06, 10.157, 20.838], [7.752, 8.436, 16.872], [0.396, 1.403, 21.311], [2.748, 8.838, 17.664], [5.653, 4.902, 21.319], [0.602, 2.951, 16.93], [3.063, 3.153, 22.415], [1.765, 4.909, 22.794], [8.716, 2.089, 15.841], [7.066, 6.647, 20.836], [5.856, 0.757, 16.107], [4.491, 1.682, 17.256], [4.536, 3.153, 21.025], [4.534, 10.156, 21.033], [9.787, 6.657, 21.028], [1.764, 1.403, 22.784], [9.46, 4.909, 22.844], [1.538, 10.044, 18.602], [3.907, 4.764, 15.469], [8.316, 6.654, 22.421], [5.651, 1.406, 21.323], [9.458, 1.399, 22.839], [8.314, 3.154, 22.426], [0.686, 8.045, 14.66], [1.81, 3.157, 20.831], [1.66, 2.958, 18.705], [2.576, 8.203, 15.698], [7.066, 3.154, 20.84], [4.44, 7.562, 15.798], [9.786, 3.157, 21.036], [0.445, 1.379, 19.156], [6.874, 2.022, 14.879], [9.78, 10.154, 21.023], [7.019, 8.403, 22.79], [9.602, 3.864, 15.709], [1.81, 10.15, 20.831], [1.815, 6.653, 20.831], [7.152, 2.977, 18.697], [6.974, 6.895, 18.677], [4.205, 1.408, 22.844], [9.777, 8.179, 16.309], [3.062, 6.652, 22.419], [2.86, 1.126, 18.35], [4.761, 5.087, 17.301], [1.74, 6.701, 18.666], [9.411, 5.853, 16.272], [0.915, 4.871, 19.1], [2.32, 10.098, 15.229], [0.401, 4.908, 21.317], [8.933, 6.525, 18.463], [1.767, 8.405, 22.788], [3.331, 3.501, 17.66], [0.657, 8.334, 19.286], [8.314, 10.153, 22.42], [7.017, 1.408, 22.799], [6.38, 7.87, 15.412], [6.06, 8.533, 19.175], [4.207, 4.899, 22.838], [0.4, 8.407, 21.313], [5.649, 8.405, 21.319], [3.259, 1.902, 15.47], [5.654, 1.483, 19.059], [6.046, 4.975, 19.125], [8.665, 4.2, 17.721], [5.284, 2.938, 14.091], [5.92, 3.236, 17.059], [8.295, 9.94, 11.596], [10.31, 8.692, 13.841], [6.941, 10.308, 18.831], [1.84, 7.68, 11.834], [6.45, 7.27, 11.149], [6.362, 6.232, 16.873], [1.112, 7.08, 16.808], [0.872, 4.254, 14.679], [7.902, 4.086, 14.401], [3.904, 0.284, 13.249], [3.249, 0.122, 10.251], [9.739, 1.229, 17.368], [0.118, 5.177, 10.858], [2.293, 3.542, 15.852], [10.488, 9.876, 17.18], [9.01, 5.538, 17.546], [3.58, 6.182, 18.363]]}, "structure_after_r2SCAN": {"cell_angstrom": [10.5, 10.5, 28.0], "elements": "O Si Si O O Si Si O O Si O O O O O O Si Si O O O O O Si O O O O O Si O O Si Si Si O O O O O Si O Si O O Si O Si O O O O O O Si Si Si O Si O Si O O O O O Si Si Si O O O O O Hf O O O O O Hf O Hf O Hf O O O O Hf O O O O O Hf O Hf Hf O Hf O O Hf Hf O O O O Hf O O Hf O O Hf Hf O Hf Hf O Hf Hf O O O Hf O O O O Hf O Hf O O Hf Hf O O O O O O O B Mg Mg O O O O O O Mg Mg Mg Mg O B O", "tags": "10001001011011011111001100001111101001110010110010011001110010110010011122221221212122121122222112222121121211221221121211111121211221122211111111111111111111111", "positions_angstrom": [[1.836, 1.93, 10.677], [0.858, 0.258, 6.543], [0.683, 7.931, 6.195], [0.767, 7.976, 7.825], [7.562, 1.397, 13.173], [5.648, 7.048, 6.449], [1.409, 3.101, 6.608], [5.533, 5.442, 13.123], [6.904, 7.275, 5.397], [4.262, 9.364, 12.933], [0.056, 9.06, 12.372], [8.52, 2.298, 8.07], [7.669, 1.923, 10.566], [5.567, 9.252, 13.835], [2.857, 6.079, 7.914], [0.891, 6.241, 12.603], [4.431, 4.415, 13.706], [2.752, 1.011, 14.152], [9.086, 7.453, 11.14], [1.644, 6.314, 10.221], [10.346, 3.455, 6.35], [1.143, 9.414, 5.661], [4.514, 9.202, 11.296], [9.426, 9.036, 11.157], [4.306, 6.373, 5.793], [8.108, 4.556, 6.849], [7.948, 8.412, 7.482], [8.141, 2.042, 5.597], [3.086, 8.307, 13.28], [8.175, 3.031, 9.497], [9.054, 9.103, 14.379], [3.02, 4.437, 12.867], [7.15, 5.486, 13.351], [8.178, 8.204, 5.861], [5.27, 8.093, 10.344], [1.36, 10.481, 8.065], [1.685, 6.778, 5.667], [3.827, 1.628, 9.252], [1.996, 9.102, 10.124], [0.663, 3.787, 12.003], [8.206, 0.493, 6.151], [6.148, 6.028, 7.597], [8.302, 1.106, 11.793], [6.993, 0.261, 7.245], [7.88, 5.349, 11.886], [1.437, 4.831, 13.022], [1.627, 2.932, 8.195], [8.802, 3.104, 6.674], [9.992, 9.413, 9.703], [5.395, 8.51, 7.179], [6.852, 3.969, 9.1], [9.416, 3.925, 9.926], [4.201, 6.946, 9.922], [9.749, 0.4, 6.665], [2.838, 5.842, 6.32], [2.721, 2.737, 9.405], [7.8, 6.538, 10.782], [6.11, 9.161, 9.422], [6.639, 9.308, 7.914], [1.596, 1.596, 5.975], [0.829, 2.159, 11.931], [2.412, 4.269, 6.035], [7.39, 6.917, 14.031], [1.48, 1.649, 13.339], [9.667, 7.594, 5.671], [8.064, 9.692, 5.156], [2.993, 5.869, 9.49], [0.899, 9.18, 8.916], [7.376, 5.182, 8.166], [8.1, 6.197, 9.234], [9.906, 1.443, 11.83], [3.222, 4.262, 9.8], [4.513, 6.987, 20.757], [4.183, 8.736, 22.568], [3.034, 10.486, 22.142], [6.992, 5.237, 22.521], [8.119, 1.697, 18.25], [9.436, 8.739, 22.565], [7.034, 10.49, 20.562], [7.72, 8.743, 16.716], [0.371, 1.737, 21.035], [2.73, 8.992, 17.519], [5.627, 5.236, 21.043], [0.577, 3.24, 16.726], [3.037, 3.486, 22.139], [1.74, 5.242, 22.518], [8.73, 2.324, 15.636], [7.04, 6.981, 20.56], [5.859, 0.991, 16.008], [4.464, 2.008, 17.031], [4.51, 3.487, 20.749], [4.509, 10.489, 20.757], [9.762, 6.99, 20.752], [1.738, 1.737, 22.508], [9.435, 5.242, 22.568], [1.54, 10.344, 18.343], [3.853, 4.926, 15.148], [8.29, 6.987, 22.145], [5.626, 1.739, 21.046], [9.433, 1.732, 22.563], [8.289, 3.488, 22.15], [0.693, 8.443, 14.579], [1.785, 3.491, 20.555], [1.658, 3.298, 18.454], [2.605, 8.349, 15.53], [7.041, 3.487, 20.564], [4.458, 7.508, 15.698], [9.761, 3.491, 20.76], [0.449, 1.691, 18.903], [6.846, 2.255, 14.761], [9.755, 10.487, 20.747], [6.994, 8.736, 22.514], [9.578, 4.1, 15.488], [1.785, 10.484, 20.554], [1.79, 6.986, 20.555], [7.099, 3.344, 18.417], [7.002, 7.215, 18.438], [4.18, 1.741, 22.567], [9.787, 8.421, 16.215], [3.037, 6.986, 22.143], [2.851, 1.412, 18.09], [4.739, 5.498, 16.907], [1.776, 7.031, 18.446], [9.39, 6.125, 15.937], [0.899, 5.192, 18.848], [2.536, 10.276, 15.144], [0.376, 5.241, 21.04], [8.986, 6.881, 18.103], [1.742, 8.739, 22.512], [3.324, 3.816, 17.399], [0.594, 8.653, 19.009], [8.289, 10.486, 22.144], [6.991, 1.741, 22.522], [6.409, 8.089, 15.245], [6.023, 8.832, 18.9], [4.182, 5.232, 22.562], [0.375, 8.74, 21.037], [5.623, 8.738, 21.043], [3.244, 2.139, 15.211], [5.606, 1.852, 18.81], [6.041, 5.301, 18.846], [8.648, 4.525, 17.462], [5.25, 3.043, 13.829], [5.91, 3.557, 16.73], [8.203, 10.001, 11.503], [10.232, 8.896, 13.732], [6.872, 10.646, 18.505], [1.79, 7.771, 11.73], [6.434, 7.303, 11.109], [6.493, 6.469, 16.637], [1.123, 7.248, 16.574], [0.855, 4.403, 14.478], [7.797, 4.289, 14.279], [3.674, 0.423, 12.902], [3.204, 0.193, 10.361], [9.728, 1.538, 17.196], [0.033, 5.269, 10.702], [2.272, 3.757, 15.636], [10.5, 10.194, 16.94], [8.998, 5.848, 17.22], [3.577, 6.403, 18.139]]}, "run_times": ["melt and quench of 2 cells with the learned potential PET-MAD, 64 runs (161 atoms): 2,740 to 5,607 s each on 4 vCPUs (AMD EPYC, Intel Xeon).", "r²SCAN relaxation, 128 runs (161 atoms): 110 to 922 s each on 16 vCPUs (AMD EPYC, Intel Xeon).", "HSE06 single point, 4 runs (161 atoms): 529 to 701 s each on 16 vCPUs (AMD EPYC, Intel Xeon)."]}